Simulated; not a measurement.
{"formula": "Sr2Pd4Sn3Ge", "space_group": "P-4m2", "property": "electric field gradients and quadrupole couplings", "method": {"name": "r²SCAN", "program": "our DFT code", "known_error": "In our tests on 74 crystals, 83 quadrupole couplings of various elements lay typically 10% from the measured ones, and within 25% four times in five, though small ones can be far off."}, "notes": ["The gradients are for atoms at rest. Vzz is the tensor's principal value of largest size. A coupling is the size of eQVzz/h, for the isotope's tabulated quadrupole moment Q (Stone, IAEA, INDC(NDS)-0833, 2021). A site's number counts its element's sites in the structure's order.", "Spin–orbit coupling is left out, which can move the gradients at and beside Sn. In our tests it moved some heavy elements' by next to nothing, and Bi's in Bi₂Se₃ by over half."], "caution": "Some of these results are doubtful; see the notes after them.", "values": {"sites": {"Sr": {"Vzz_1e21_V_per_m2": 0.78, "asymmetry": 0.59, "isotope": "87Sr", "quadrupole_coupling_size_MHz": 5.77, "highest_NQR_line_MHz": 0.934}, "Pd1": {"Vzz_1e21_V_per_m2": 3.12, "asymmetry": 0.0, "isotope": "105Pd", "quadrupole_coupling_size_MHz": 49.8, "highest_NQR_line_MHz": 14.9}, "Pd2": {"Vzz_1e21_V_per_m2": 3.18, "asymmetry": 0.0, "isotope": "105Pd", "quadrupole_coupling_size_MHz": 50.8, "highest_NQR_line_MHz": 15.2}, "Pd3": {"Vzz_1e21_V_per_m2": -0.98, "asymmetry": 0.71, "isotope": "105Pd", "quadrupole_coupling_size_MHz": 15.7, "highest_NQR_line_MHz": 4.34}, "Sn1": {"Vzz_1e21_V_per_m2": -14.5, "asymmetry": 0.0}, "Sn2": {"Vzz_1e21_V_per_m2": 0.47, "asymmetry": 0.87}, "Ge": {"Vzz_1e21_V_per_m2": -8.43, "asymmetry": 0.0, "Vzz_axis": "along c", "isotope": "73Ge", "quadrupole_coupling_size_MHz": 40.0, "highest_NQR_line_MHz": 6.66}}}, "structure": {"cell": {"a": 4.601, "c": 10.642}, "sites": [["Sr", "2g", 0, 0.5, 0.2532], ["Pd", "1a", 0, 0, 0], ["Pd", "1b", 0.5, 0.5, 0], ["Pd", "2g", 0, 0.5, 0.6225], ["Sn", "1c", 0.5, 0.5, 0.5], ["Sn", "2g", 0, 0.5, 0.8748], ["Ge", "1d", 0, 0, 0.5]], "relaxed_in": "r²SCAN", "starting_structure": "a calculated one from the Alexandria database"}, "ground_state": {"method": "r²SCAN", "program": "our DFT code", "energy_above_hull_meV_per_atom": 30, "magnetic_order": "none"}, "notes_on_the_results": {"notes": ["By Löwdin's projections, Ge's p orbital along the axis of Vzz holds 1.07 electrons, and the two across it 0.86 each on average. These counts move charge from anions to cations, so they compare only between sites with like neighbours, and to about 0.03 electron. In our tests such counts followed large changes of a gradient, but not always those of about 10%.", "The gradient at Pd1, Pd2 and Pd3 is what is left of large parts that cancel. In our repeats of gradients over 0.3 × 10²¹ V/m² that passed our other checks, our DFT code's and VASP's sizes differed by over a quarter at 3 of 36 sites of Pd and 12 of 55 of Pt.", "At Sr, Pd1, Pd2, Pd3, Sn1 and Sn2, a coarser mesh of k-points may change the gradient by up to a quarter, or by 0.04 × 10²¹ V/m² where it is small.", "Where the asymmetry is near 1, Vzz's sign and axis say little."]}, "run_times": {"this_property": ["Our DFT code, r²SCAN single point with electric field gradients (10 atoms, 1,690 k-points): 31 s on 16 vCPUs (AMD EPYC).", "Our DFT code, r²SCAN single point with electric field gradients (10 atoms, 784 k-points): 57 s on 4 vCPUs (AMD EPYC).", "Our DFT code, r²SCAN single point (10 atoms, 384 k-points): 51 s on 4 vCPUs (AMD EPYC).", "Together these used 15 vCPU-minutes."]}}